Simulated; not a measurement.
{"formula": "Ni4InSb", "space_group": "Cmcm", "property": "Mössbauer parameters", "of": {"nucleus": "121Sb"}, "method": {"name": "r²SCAN", "program": "dft", "known_error": "In our tests its isomer shifts missed 16 measured ones by 0.5 mm/s on average, and its quadrupole couplings missed 83 measured ones of various elements, three of them Sb's, by 10% in the median."}, "notes": ["The parameters are for atoms at rest. Velocities are for the γ ray of 37.13 keV. The coupling is eQVzz, for the ground level's tabulated quadrupole moment Q of −543 mb (Stone, IAEA, INDC(NDS)-0833, 2021).", "The isomer shift is against InSb, from the density at the nucleus by a straight line that is fitted to the measured shifts of 16 sites. In our tests that line put InSb itself at +0.47 mm/s, and not at zero. How well it ranks similar crystals hasn't been tested.", "Spin–orbit coupling is left out, which can move the gradients at and beside In and Sb. In our tests it moved some heavy elements' by next to nothing, and Bi's in Bi₂Se₃ by over half."], "structure": {"cell": {"a": 3.739, "b": 17.557, "c": 5.131}, "sites": [["Ni", "4a", 0, 0, 0], ["Ni", "4c", 0, 0.4298, 0.25], ["Ni", "8f", 0, 0.1418, 0.5144], ["In", "4c", 0, 0.2706, 0.25], ["Sb", "4c", 0, 0.5806, 0.25]], "relaxed_in": "r²SCAN", "starting_structure": "a calculated one from the Alexandria database"}, "values": {"sites": {"Sb": {"isomer_shift_mm_per_s": 2.4, "quadrupole_coupling_mm_per_s": -2.75, "Vzz_1e21_V_per_m2": 6.28, "asymmetry": 0.59, "Vzz_axis": "along b (towards a neighbouring Ni)"}}}, "ground_state": {"method": "r²SCAN", "program": "dft", "energy_above_hull_meV_per_atom": 27, "magnetic_order": "none"}, "notes_on_the_results": {"notes": ["By Löwdin's projections, Sb's valence shell holds 1.62 s and 3.53 p electrons, of which the p orbital along the axis of Vzz holds 1.14 electrons, and the two across it 1.20 each on average. These counts move charge from anions to cations, so they compare only between sites with like neighbours, and to about 0.03 electron. In our tests an imbalance of under 0.2 electron followed the gradient poorly. In a few test crystals an s electron was worth about −19 mm/s of shift, and a p electron +1."]}, "run_times": {"this_property": ["r²SCAN single point with electric field gradients, 2 runs (12 atoms): 16 s (560 k-points) and 25 s (1,188 k-points) on 16 vCPUs (AMD EPYC).", "r²SCAN single point (12 atoms, 560 k-points): 20 s on 16 vCPUs (AMD EPYC).", "Together these used 16 vCPU-minutes."]}}